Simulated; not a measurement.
{"formula": "Y3Ag4AsS8", "space_group": "R-3m", "property": "dielectric response", "method": {"name": "r²SCAN perturbation theory, at 0 K", "program": "dft", "known_error": "In our tests against measurements, in r²SCAN, electronic permittivities over 5, in transition metals' compounds, were typically 16% too high (12 crystals)."}, "notes": ["In our tests on crystals that have gaps under 1.5 eV and no Pb or Bi, the electronic permittivity was up to 40% off.", "The indices and the reflectance, at normal incidence, hold well below the gap and above the vibrations, and the polarisability is by Clausius and Mossotti's relation. A single permittivity is a mean over directions, and the single index and the reflectance follow from the mean electronic permittivity. The principal indices are listed lowest first, and the birefringence is their spread.", "Tensors have x along a and y in the plane of a and b, and a Born tensor is that of the atom at its site's listed position, with a row for each direction of the field. An element's sites are numbered in the structure's order.", "The listed frequencies are harmonic, at Γ and transverse, with each degenerate set given once, and a negative one is imaginary. Stability away from Γ wasn't calculated.", "The remaining notes are on the crystal's structure and ground state.", "r²SCAN puts Cu's and Ag's filled d levels too high, so such a compound's gap is typically 0.6 to 1.1 eV too narrow, and can close."], "caution": "Some of these results are doubtful; see the notes after them.", "values": {"static_permittivity": null, "electronic_permittivity": 9.86, "ionic_permittivity": null, "refractive_index": 3.14, "principal_refractive_indices": [2.937, 3.236, 3.236], "birefringence": 0.299, "reflectance_below_the_gap": 0.267, "electronic_polarisability_Å3_per_formula_unit": 59.6, "static_permittivity_tensor": null, "electronic_permittivity_tensor": [[10.5, 0, 0], [0, 10.5, 0], [0, 0, 8.63]], "born_charges_e": [{"site": "Ag1", "mean": 2.1, "tensor": [[2.21, 0, 0], [0, 2.21, 0], [0, 0, 1.89]]}, {"site": "Ag2", "mean": 1.47, "tensor": [[1.09, 0, 0], [0, 1.67, -0.34], [0, -0.28, 1.65]]}, {"site": "Y", "mean": 3.86, "tensor": [[5.39, 0, 0], [0, 3.73, 0.74], [0, 0.66, 2.45]]}, {"site": "As", "mean": 5.61, "tensor": [[6.43, 0, 0], [0, 6.43, 0], [0, 0, 3.96]]}, {"site": "S1", "mean": -2.67, "tensor": [[-2.92, 0, 0], [0, -2.92, 0], [0, 0, -2.17]]}, {"site": "S2", "mean": -3.06, "tensor": [[-3.85, 0.7, -0.47], [0.7, -3.03, 0.27], [-0.77, 0.44, -2.3]]}], "infrared_active_frequencies_cm-1": [-99, -67, 23, 41, 43, 52, 56, 56, 91, 93, 109, 112, 167, 189, 208, 248, 249, 264, 271], "permittivity_that_each_adds": null, "other_optical_frequencies_cm-1": [30, 94, 158, 198, 206, 212, 215, 222, 233, 290, 298], "highest_polar_longitudinal_frequency_cm-1": 291}, "structure": {"cell": {"a": 7.889, "c": 18.601}, "sites": [["Ag", "3a", 0, 0, 0], ["Ag", "9e", 0.5, 0, 0], ["Y", "9d", 0.5, 0, 0.5], ["As", "3b", 0, 0, 0.5], ["S", "6c", 0, 0, 0.2464], ["S", "18h", 0.1607, 0.8393, 0.5789]], "relaxed_in": "r²SCAN", "starting_structure": "a calculated one from the Alexandria database"}, "ground_state": {"method": "r²SCAN", "program": "dft", "energy_above_hull_meV_per_atom": 72, "magnetic_order": "none"}, "notes_on_the_results": {"notes": ["The least direct gap is only 0.82 eV in r²SCAN, whose gaps are usually too narrow, so the electronic permittivity and the figures that grow with it may be too large. In our tests r²SCAN's ε∞ was 7% above measurement in GaAs, but 29% in Cu₂O, whose band edge has d states.", "The static permittivity is too unsure to count as a result. A vibration at Γ is imaginary, at 99i cm⁻¹, so in r²SCAN the crystal would distort, unless zero-point motion or heat holds it. The ions' response holds only at a minimum. Moving the atoms along the vibration at 99i cm⁻¹ would lower the space group to Cm or C2, or further, depending on how its components are combined. From the electrons and the real vibrations alone, the static permittivity would be 29.0 in the plane of a and b and 14.6 along c, with a mean of 24.2. That leaves out a polar vibration that came out imaginary or at zero, so a real crystal's value may be far higher for a field along that vibration's dipole.", "The lowest optical vibration's kinetic energy is 53% S, 26% As and 14% Ag, and the highest one's 100% S.", "By site, the lowest vibration's kinetic energy is 53% S2 and 26% As.", "The structure's symmetry forbids piezoelectricity."]}, "run_times": {"this_property": ["r²SCAN DFPT Γ-point phonons, permittivity and Born charges with their ground state (16 atoms, 4×4×4 k-mesh, 6×6×6 k-mesh for the density and further k-points of its own for the field's response): 1.9 min on 16 vCPUs (Intel Xeon)."]}}